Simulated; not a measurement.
{"film": "amorphous In–Ga–Zn oxide (In:Ga:Zn = 2:3:1)", "defect": "one added H", "method": "Plane-wave PAW DFT in VASP 6.6.1, with the potentials In_d, Ga_d_GW, Zn, O and H, at 450 eV, in a periodic amorphous cell of about 72 metal atoms, made self-consistent at the one k-point (¼, ¼, ¼). Each run begins with a rough one in PBEsol, which in a charged cell gives a BRMIX warning, as it starts from neutral atoms. Every run is a single point at a structure that r²SCAN relaxed in our DFT code, in a cell that a learned potential had quenched. A defect's structure is a minimum from a search about one site. It needn't be the lowest there, nor its charge the stable one. The cell has one defect for about 100 O, and a uniform background cancels any charge. Its O are matched to the perfect film's by the least movement, which also names any vacant site, and a distance from the defect is from the nearest of that site and its H. r²SCAN and LAK are meta-GGAs, and HSE06 is a screened hybrid. A shift is a core electron's binding energy, as XPS sees it, less its element's mean in the perfect cell. An initial-state shift has no hole, and is that of the depth of r²SCAN's 1s level, for the metals too. A shift with the hole comes from the cost in total energy of taking an electron from one atom's O 1s, In 3d, Ga 2p or Zn 2p shell and out of the cell, while the valence electrons relax, without spin, and the atoms and the other core electrons are held. That cost less the 1s level's depth is set against its mean over eight O, or two atoms of that metal, drawn at random from the perfect cell, and the difference is added to the initial-state shift. A defect's cell is aligned with the perfect one on the levels of the half of the atoms that lie furthest from the defect. The atoms described are any hydroxyl's O, the nearest metal to any H on metal and, where electrons are trapped, the nearby metal or pair of metals whose spheres gain most s electrons in r²SCAN. Beside an H, those must also match the metals that hold the electrons in our DFT code. If that leaves no O or no metal, the most changed one is added, which is that within 4 Å whose 1s level the defect moves most, up or down. In, Ga and Zn count as bonded to O within 2.65, 2.35 and 2.5 Å, and to H within 2.45, 2.2 and 2.25, and H to O within 1.3.", "film's_making": "The film is modelled by 8 cubic, periodic and stoichiometric cells of 174 atoms, with no surface and no hydrogen of their own. A learned potential cooled each from a melt, at 10 K/ps from 1,900 to 700 K, at no pressure. r²SCAN relaxed the cells to zero pressure, though a cube keeps a shear stress of about 1 GPa, and aged them: it put a vacancy (neutral, and +2) or a proton at each O, or a hydride beside each metal atom, relaxed, undid that and relaxed again, and kept any form that was over 0.04 eV lower with no O–O or metal–metal bond. A wider search can still find lower ones. A sputtered or ALD film isn't made so, and its structure may differ.", "known_errors": "An initial-state shift can have the wrong sign beside a defect: in our first 450 or so defects, r²SCAN's hole added 0.4 to 1.0 eV at a hydroxyl, and took 0.3 to 1.0 eV from a metal with trapped electrons, 0.2 ± 0.1 from a hydride's metal and 0.1 ± 0.2 from an O beside a vacancy. Beside a charged defect that was alone, with no free carriers, the shifts would be roughly 0.2 eV higher for each positive charge and lower for each negative one, which can be 100% of them, and that isn't added. The few drawn atoms leave the zero of the shifts with a hole unsure by about 0.04 eV, or 8% of a shift of 0.5 eV. In five defects' cells, a cutoff of 600 eV or four k-points moved r²SCAN's shifts by at most 0.01 eV, or 2% of their mean size. Between gases, such shifts were within about 5% of those of PySCF with all electrons, though each metal had only two or three gases. No larger cell was tried, and no second code has repeated a film.", "lab_check": "Against hydroxyls' measured O 1s shifts in eight crystalline hydroxides and oxyhydroxides, r²SCAN's were 14% (0.16 eV) off on average, mostly too small, which passes our bar of 25%. LAK's and HSE06's were 12% off. In amorphous InGaZnO₄, ZnGa₂O₄ and ZnAl₂O₄, seven separations of O 1s from a metal's line, less the same in that metal's own oxide, were 92% (0.23 eV) off in r²SCAN, which misses that bar, though the sources themselves scatter by 0.1 to 0.3 eV. The shifts of metal–metal bonds in GaSe and InSe had the right sign and were 33% too small, but are too few for a test. No shift at a vacancy or a hydride was checked.", "series": "XPS shifts: added H atoms in amorphous In–Ga–Zn oxide (In:Ga:Zn = 2:3:1)", "cell": {"name": "cell 1, site 86", "atoms_with_no_defect": "In24 Ga36 Zn12 O102", "side_Å": 13.03, "film's_density_g/cm³": 5.81}, "charge": "+1", "hydrogen_is": "a hydroxyl", "atoms_within_4_Å_of_the_defect_or_described_below,_by_their_numbers_in_this_cell,_xyz_in_Å": "H 174: 0.00 0.00 0.00; O 148: -0.40 -0.62 0.63; O 86: 0.77 -0.74 -1.77; Ga 58: -1.24 0.38 1.98; O 81: 2.06 1.29 0.02; In 8: 0.61 -2.35 -0.32; Zn 67: 1.78 0.04 1.72; Ga 29: -0.80 -0.13 -2.48; O 133: 2.33 -1.46 0.57; O 119: 0.38 1.13 2.55; Ga 35: 2.42 0.21 -1.51; O 83: -1.51 1.55 -2.01; O 121: -2.08 -1.32 -1.77; O 138: -2.10 1.96 1.50; O 135: -3.07 -0.46 1.26; Zn 68: -1.82 2.89 -0.40; Ga 32: 1.71 2.99 -0.70; Ga 48: -3.33 -1.32 -0.36; O 160: 2.03 1.82 -2.42; O 143: -1.18 -3.59 -0.19; O 79: -1.46 -0.64 3.50; Ga 52: 0.58 2.91 2.58; O 73: 0.05 3.73 -1.38", "atoms": [{"line": "O 1s of atom 148", "is": "a hydroxyl's O", "neighbours_(and_how_many_O_each_metal_has)": "Ga at 1.88 Å (5 O), In at 2.21 Å (6 O); H at 0.971 Å", "from_the_defect_Å": 0.97, "in_the_perfect_film": "Ga at 1.80 Å (5 O), In at 2.04 Å (6 O), Zn at 2.13 Å (6 O)", "moved_from_there_Å": 0.39, "initial-state_shift_in_r²SCAN_eV": 0.99, "of_which_the_change_from_the_perfect_film_eV": 2.02, "shift_with_the_hole_eV": {"r²SCAN": 1.76, "LAK": 1.93, "HSE06": 1.8}}, {"line": "Ga 2p of atom 58", "is": "the most changed metal within 4 Å", "neighbours": "O at 1.84, 1.86, 1.87, 1.88 and 2.14 Å; nearest metal Zn at 3.05 Å", "from_the_defect_Å": 2.36, "in_the_perfect_film": "O at 1.80, 1.87, 1.89, 1.91 and 2.16 Å; nearest metal Zn at 2.83 Å", "moved_from_there_Å": 0.11, "initial-state_shift_in_r²SCAN_eV": 0.08, "of_which_the_change_from_the_perfect_film_eV": 0.61, "shift_with_the_hole_eV": {"r²SCAN": 0.11, "LAK": 0.13, "HSE06": 0.12}}], "other_atoms_within_4_Å": {"columns": "the atom (and its neighbours), its distance from the defect in Å, its initial-state shift in r²SCAN, and the change in that from the perfect film, in eV", "rows": ["O 86 (InGa2) 2.07 0.23 0.13", "O 81 (Ga2Zn2) 2.42 -0.10 0.02", "In 8 (6 O) 2.45 0.25 0.51", "Zn 67 (5 O, was 6 O) 2.47 -0.32 0.56", "Ga 29 (4 O) 2.61 0.09 0.07", "O 133 (In3Zn) 2.80 -0.24 0.37", "O 119 (Ga2Zn) 2.81 -0.07 0.46", "Ga 35 (4 O) 2.87 0.27 0.09", "O 83 (GaZn3) 2.95 0.62 0.00", "O 121 (InGa2) 3.03 0.46 0.01", "O 138 (Ga3Zn) 3.24 0.52 0.13", "O 135 (InGa3) 3.35 0.73 0.10", "Zn 68 (5 O) 3.43 0.62 0.03", "Ga 32 (5 O) 3.52 0.13 0.02", "Ga 48 (4 O) 3.60 0.29 0.05", "O 160 (Ga3) 3.64 0.00 0.03", "O 143 (In2Ga) 3.78 -0.01 0.21", "O 79 (InGa2) 3.84 0.45 0.38", "Ga 52 (4 O) 3.94 -0.17 0.15", "O 73 (Ga2Zn2) 3.97 0.75 0.03"]}, "initial-state_shifts_in_r²SCAN_of_the_cell's_101_O_other_than_a_hydroxyl's": {"mean_change_from_the_perfect_film_of_the_12_within_4_Å_eV": 0.16, "greatest_eV": {"here": 1.28, "at_the_same_sites_in_the_perfect_film": 1.22}, "number_over_+0.8_eV": {"here": 4, "at_the_same_sites_in_the_perfect_film": 3}}, "rough_addition_to_the_shifts_beside_the_defect_if_it_were_alone,_with_no_background_or_free_carriers,_as_a_point_charge_in_the_film's_calculated_static_permittivity_eV": 0.2, "mean_seconds_for_one_hole_on_16_vCPUs,_with_the_last_two_starting_from_r²SCAN's_orbitals": {"the start in PBEsol": 282, "r²SCAN": 419, "LAK": 560, "HSE06": 3420}, "run_times": ["r²SCAN ground state, with core levels and field gradients, in VASP, 2 runs (174 to 175 atoms): 530 to 926 s each on 16 vCPUs (AMD EPYC).", "single points with a core hole in r²SCAN, then LAK, then HSE06, in VASP, 2 runs (175 atoms): 3,894 to 5,471 s each on 16 vCPUs (AMD EPYC).", "LAK ground state, with core levels and field gradients, in VASP (175 atoms): 1,133 s on 16 vCPUs (AMD EPYC).", "HSE06 ground state, with core levels and field gradients, in VASP (175 atoms): 3,409 s on 16 vCPUs (Intel Xeon)."]}